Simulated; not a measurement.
{"formula": "YbGa2Ge3", "space_group": "Cmc2_1", "property": "plasma frequency and Fermi velocity", "method": {"name": "r²SCAN", "program": "The DFT code and BoltzTraP2 26.3.1", "known_error": "In our tests on 28 metals, its plasma frequencies missed the measured ones by 13% in the median and were mostly too high, most of all in the magnets Fe and FeSn, at 1.7 and 2.6 times the measured."}, "notes": ["BoltzTraP2 interpolated the bands from 1380 irreducible k-points. The sums over the Fermi surface are at 300 K, without spin–orbit coupling. The plasma frequency is Drude's, unscreened. All electrons are taken to have one mean free path λ, which isn't calculated. Correlations that make electrons heavier are left out.", "The remaining notes are on the crystal's structure and ground state.", "r²SCAN binds trivalent Yb too weakly, by about 0.6 eV for each Yb atom beyond its usual error, and divalent YbCl₂ by 0.4, in our tests against measurement. It also puts Yb's filled 4f levels too high, which narrows the gap of a compound of divalent Yb or closes it."], "caution": "The crystal's structure or ground state is in some doubt; see the notes after the results.", "values": {"plasma_frequency_eV": 1.16, "rms_fermi_velocity_1e5_m_per_s": 2.49, "resistivity_times_mean_free_path_1e-16_ohm_m2": 100, "lowest_plasma_frequency_eV": 0.76, "highest_plasma_frequency_eV": 1.49, "resistivity_times_mean_free_path_along_best_axis_1e-16_ohm_m2": 69.8, "resistivity_times_mean_free_path_along_worst_axis_1e-16_ohm_m2": 193}, "structure": {"cell": {"a": 4.178, "b": 23.065, "c": 10.66}, "sites": [["Yb", "4a", 0, 0.0181, 0], ["Yb", "4a", 0, 0.301, 0.1845], ["Ga", "4a", 0, 0.1136, 0.4989], ["Ga", "4a", 0, 0.1511, 0.1271], ["Ga", "4a", 0, 0.2505, 0.8713], ["Ga", "4a", 0, 0.4852, 0.7454], ["Ge", "4a", 0, 0.0697, 0.2769], ["Ge", "4a", 0, 0.1406, 0.8938], ["Ge", "4a", 0, 0.222, 0.4787], ["Ge", "4a", 0, 0.294, 0.6587], ["Ge", "4a", 0, 0.4129, 0.3333], ["Ge", "4a", 0, 0.4281, 0.0945]], "relaxed_in": "r²SCAN", "starting_structure": "a measured one from the Crystallography Open Database"}, "ground_state": {"method": "r²SCAN", "program": "dft", "energy_above_hull_meV_per_atom": 0, "magnetic_order": "none"}, "notes_on_the_results": {"notes": ["The plasma frequency is 1.49 eV along a, 1.12 along c and 0.76 along b, with a root mean square of 1.16. On their own k-mesh, these sums have 0.18 states per eV and atom at the Fermi level.", "The resistivity times λ is 69.8 × 10⁻¹⁶ Ω m² along a, 96.6 along c and 193 along b, with a harmonic mean of 100.", "The remaining notes are on the crystal's structure and ground state.", "Spin–orbit coupling takes the ground state's density of states at the Fermi level from 0.18 to 1.07 per eV per atom. So large a change may come from a sharp peak, and is then unreliable."]}, "run_times": {"this_property": ["r²SCAN single point with band energies, 10 runs (24 atoms, 120 k-points): from 43 s (bands at 102 k-points) to 9.3 min (bands at 320 k-points) on 16 vCPUs, summing to 49 min.", "BoltzTraP2, band interpolation and Boltzmann transport, 5 runs (24 atoms, 31 bands): from 6 s (102 irreducible k-points) to 17 s (1,380 irreducible k-points) on 4 vCPUs (AMD EPYC), summing to 48 s.", "Together these used 13 vCPU-hours."]}}